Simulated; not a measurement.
{"formula": "LiLaCe2N4", "space_group": "Cmcm", "property": "orbital make-up of the electronic states", "method": {"name": "r²SCAN, with Löwdin's projections of the states", "program": "our DFT code", "known_error": "In our tests on 61 crystals, our DFT code and VASP agreed within 0.05 eV on a centre and 1 point on a share nine times in ten, but another choice of orbitals often changes a share by 10 to 60% of itself, and typically moves a centre by 0.1 eV, or by 0.3 for an early metal's d and 0.7 for a metal's p."}, "notes": ["Our DFT code projects the states on free atoms' orbitals, made orthogonal by Löwdin's method, and our own script averages over energy, so counts and shares are approximate.", "A shell's centre is the mean energy of the middle 80% of its filled states, over all its element's atoms, and its marks are the means around their 10% and 90% points. Its count includes its share of the bonds, so a formally empty shell has one too.", "What a shell has below the lowest energy that is counted, as in the 2s bands of N, O and F, is left out, so its count can be short.", "Energies are from the valence-band top, and states are counted down to −12 eV. A shell may have gaps between its marks, so its centre is a mean and needn't be a level. Weight in a distant band can pull a mark far out, and the centre too.", "The shares of the highest filled and the lowest empty state are means over any states that are degenerate with them. Those within 0.3 eV can differ, since a flatter band nearby can outweigh that state.", "The rest of the states lies in shells that aren't named, such as most elements' outer s, or in no orbital, as between the atoms. Most metals' empty p shells aren't projected on, so their neighbours' counts and shares take in part of that weight.", "The d shells of La and Ce are wide enough to take in part of the neighbours' states, so their weight in the filled states can be too high.", "The f shell of La is empty in the free atom, so its count is mixed in from other states, and its weight in the filled states depends much on the projection.", "These states are calculated without spin–orbit coupling, which would split Ce 4f."], "structure": {"cell": {"a": 3.57, "b": 11.562, "c": 11.541}, "sites": [["Li", "4c", 0, 0.162, 0.25], ["La", "4c", 0, 0.897, 0.25], ["Ce", "8f", 0, 0.368, 0.5582], ["N", "4a", 0, 0, 0], ["N", "4c", 0, 0.5519, 0.25], ["N", "8f", 0, 0.2618, 0.1118]], "relaxed_in": "r²SCAN", "starting_structure": "a calculated one from the Alexandria database"}, "values": {"filled_shells": {"La 5d": {"electrons_per_atom": 1.5, "centre_eV": -1.8, "lower_mark_eV": -6.1, "upper_mark_eV": -0.8}, "La 4f": {"electrons_per_atom": 0.2, "centre_eV": -1.25, "lower_mark_eV": -3.8, "upper_mark_eV": -0.4}, "Ce 5d": {"electrons_per_atom": 1.8, "centre_eV": -2.08, "lower_mark_eV": -6.3, "upper_mark_eV": -1.0}, "Ce 4f": {"electrons_per_atom": 0.9, "centre_eV": -0.92, "lower_mark_eV": -2.2, "upper_mark_eV": -0.3}, "N 2p": {"electrons_per_atom": 3.9, "centre_eV": -1.5, "lower_mark_eV": -2.6, "upper_mark_eV": -0.5}}, "shares_within_0.3_eV_of_the_valence_band_top_percent": {"N 2p": 70, "Ce 4f": 16, "Ce 5d": 3, "La 5d": 2, "La 4f": 1, "the rest": 8}, "shares_within_0.3_eV_of_the_conduction_band_bottom_percent": {"Ce 4f": 67, "Ce 5d": 18, "La 5d": 12, "N 2p": 2, "La 4f": 1, "the rest": 1}, "shares_of_the_highest_filled_state_percent": {"N 2p": 80, "Ce 4f": 7, "La 4f": 1, "Ce 5d": 1, "the rest": 11}, "shares_of_the_lowest_empty_state_percent": {"Ce 5d": 43, "La 5d": 30, "Ce 4f": 20, "N 2p": 5, "La 4f": 1, "the rest": 1}}, "ground_state": {"method": "r²SCAN", "program": "our DFT code", "energy_above_hull_meV_per_atom": 0, "magnetic_order": "none"}, "notes_on_the_results": {"notes": ["The remaining notes are on the crystal's structure and ground state.", "At its size, the gap in r²SCAN is typically 20 to 40% too narrow, by our tests, and can be under half the real one."]}, "run_times": {"this_property": ["Our DFT code, r²SCAN single point with density of states (16 atoms, 192 k-points, 1,280-point k-mesh for the density of states): 52 s on 16 vCPUs (Intel Xeon)."]}}